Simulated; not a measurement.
{"formula": "LaNiO2", "space_group": "P4/mmm", "property": "vacancy", "of": {"defect": "La vacancy", "charge": 0}, "method": {"name": "r²SCAN+U (U = 2.4 eV on Ni) supercell, relaxed in a fixed cell", "program": "dft", "known_error": ""}, "notes": ["It is in an antiferromagnetic supercell of 64 atoms that repeats every 10.4 Å.", "No start put an electron or a hole on a chosen atom, so a lower state in which one is trapped may have been missed.", "In the compound the chemical potential of La is at most its element's, and wherever it is lower, the vacancy costs less by as much.", "The remaining notes are on the crystal's structure and ground state.", "r²SCAN+U can choose the wrong magnetic order, or give one to a crystal that really has none."], "caution": "The crystal's structure or ground state is in some doubt; see the notes after the results.", "structure": {"cell": {"a": 3.984, "c": 3.339}, "sites": [["La", "1a", 0, 0, 0], ["Ni", "1d", 0.5, 0.5, 0.5], ["O", "2e", 0, 0.5, 0.5]], "relaxed_in": "r²SCAN+U (U = 2.4 eV on Ni)", "starting_structure": "a calculated one from the Materials Project"}, "values": {"formation_energy_with_its_atom_put_in_its_element_eV": 5.02, "the_same_with_no_atom_moved_eV": 7.36, "element_as": "double hcp La (space group P6_3/mmc)", "change_of_net_moment_muB": 0.0}, "ground_state": {"method": "r²SCAN+U", "program": "dft", "energy_above_hull_meV_per_atom": 230, "magnetic_order": "antiferromagnetic"}, "notes_on_the_results": {"notes": ["Relaxing moves the nearest atoms: 8 O by 0.17 Å outwards.", "A learned potential (PET-OMat) gave DFT its first guess. It finds the crystal itself ready to distort, which may be its own error, so it didn't look for other minima, and one may be lower. From the undistorted crystal, DFT reached the same energy.", "The remaining notes are on the crystal's structure and ground state.", "The lowest calculated mixture of competing phases rests on the fitted energy of Ni, with which that metal's compounds are usually off by 0.1 eV for each of its atoms, and seldom by over 0.3. Alloys and other metal-rich compounds of Ni are left out in r²SCAN+U, and one of them might lower the mixture.", "The crystal comes out as a metal with its U, which suits insulators: a U favours moments, and an order of charges or orbitals that would open a gap can be missed."]}, "run_times": {"this_property": ["The learned potential PET-OMat, relaxations of a supercell with a vacancy (63 atoms, 1 defect position): 59 s on 16 vCPUs (AMD EPYC).", "r²SCAN+U relaxation in a fixed cell, 3 runs (16 k-points, spin-polarised): from 68 s (64 atoms, 5 steps) to 73 s (63 atoms, 7 steps) on 16 vCPUs (AMD EPYC), summing to 3.5 min.", "r²SCAN+U single point, 3 runs (spin-polarised): from 16 s (8 atoms, 1,536 k-points) to 3.2 min (63 atoms, 192 k-points) on 16 vCPUs (AMD EPYC), summing to 4.2 min.", "r²SCAN+U single point (8 atoms, 128 k-points, spin-polarised): 10 s on 4 vCPUs (AMD EPYC).", "Together these used 2.3 vCPU-hours.", "Its runs, timed or not, include those on the perfect crystal, but not any shared ones behind its element's energy."]}}